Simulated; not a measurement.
{"formula": "Zr2TiFe4As4", "space_group": "Pm", "property": "plasma frequency and Fermi velocity", "method": {"name": "r²SCAN", "program": "The DFT code and BoltzTraP2 26.3.1", "known_error": "In our tests on 28 metals, its plasma frequencies missed the measured ones by 13% in the median and were mostly too high, most of all in the magnets Fe and FeSn, at 1.7 and 2.6 times the measured."}, "notes": ["BoltzTraP2 interpolated the bands from 1160 irreducible k-points. The sums over the Fermi surface are at 300 K, without spin–orbit coupling. The plasma frequency is Drude's, unscreened. All electrons are taken to have one mean free path λ, which isn't calculated. Correlations that make electrons heavier are left out.", "These are the figures of the magnetic order that is given, and can change much with that order.", "The remaining notes are on the crystal's structure and ground state.", "r²SCAN puts the magnetic metals Cr, Fe and Co too low in energy beside many of their compounds, so one that has been made can seem unstable, most of all where that element is among its competing phases.", "r²SCAN can give a metal moments that are too large, or that the real one lacks, and can choose the wrong order."], "values": {"plasma_frequency_eV": 1.12, "rms_fermi_velocity_1e5_m_per_s": 1.47, "resistivity_times_mean_free_path_1e-16_ohm_m2": 62.9, "lowest_plasma_frequency_eV": 0.83, "highest_plasma_frequency_eV": 1.36, "resistivity_times_mean_free_path_along_best_axis_1e-16_ohm_m2": 44.8, "resistivity_times_mean_free_path_along_worst_axis_1e-16_ohm_m2": 98.9}, "structure": {"cell": {"a": 6.423, "b": 3.68, "c": 7.578, "beta": 90.5}, "sites": [["Zr", "1a", 0, 0, 0], ["Zr", "1b", 0.1036, 0.5, 0.3501], ["Ti", "1a", 0.5072, 0, 0.8492], ["Fe", "1a", 0.4271, 0, 0.2289], ["Fe", "1a", 0.944, 0, 0.6208], ["Fe", "1b", 0.179, 0.5, 0.7224], ["Fe", "1b", 0.6867, 0.5, 0.1234], ["As", "1a", 0.3349, 0, 0.5465], ["As", "1a", 0.7876, 0, 0.325], ["As", "1b", 0.3138, 0.5, 0.0297], ["As", "1b", 0.7861, 0.5, 0.791]], "relaxed_in": "r²SCAN", "starting_structure": "a calculated one from the Open Quantum Materials Database"}, "ground_state": {"method": "r²SCAN", "program": "dft", "energy_above_hull_meV_per_atom": 82, "magnetic_order": "antiferromagnetic"}, "notes_on_the_results": {"notes": ["The plasma frequency is 1.36 eV along b, 1.09 at 15° from the normal to the bc plane and 0.83 at 15° from c, with a root mean square of 1.12. On their own k-mesh, these sums have 0.36 states per eV and atom at the Fermi level.", "The resistivity times λ is 44.8 × 10⁻¹⁶ Ω m² along b, 65.6 at 17° from the normal to the bc plane and 98.9 at 17° from c, with a harmonic mean of 62.9."]}, "run_times": {"this_property": ["r²SCAN single point with band energies, 10 runs (22 atoms, 256 k-points, spin-polarised): from 60 s (bands at 65 k-points) to 7.1 min (bands at 320 k-points) on 16 vCPUs, summing to 46 min.", "BoltzTraP2, band interpolation and Boltzmann transport, 4 runs (22 atoms, 16 bands): from 3 s (65 irreducible k-points) to 8 s (1,160 irreducible k-points) on 4 vCPUs (AMD EPYC), summing to 18 s.", "Together these used 12 vCPU-hours."]}}